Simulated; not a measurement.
{"formula": "HfGeTe", "space_group": "P4/nmm", "property": "electron–phonon coupling and superconductivity", "method": {"name": "An attempt at harmonic phonons and their coupling to the electrons by linear response in PBEsol, with spin–orbit coupling, and then at the isotropic Eliashberg equations, with an assumed μ* of 0.13, the conventional value (arXiv:cond-mat/9604124), which we take at the phonons' root mean square energy", "program": "dft"}, "notes": ["The second relaxation and the linear response have no dispersion forces.", "The second relaxation has no spin–orbit coupling.", "It's in PBEsol since we don't run r²SCAN's linear response with spin–orbit coupling."], "caution": "Some of these results are doubtful; see the notes after them.", "values": {"electron_phonon_coupling_lambda": null, "superconducting_temperature_K": null}, "structure": {"origin_choice": 2, "cell": {"a": 3.721, "c": 9.908}, "sites": [["Hf", "2c", 0.25, 0.25, 0.214], ["Ge", "2a", 0.75, 0.25, 0], ["Te", "2c", 0.25, 0.25, 0.6526]], "relaxed_in": "r²SCAN+rVV10", "starting_structure": "a calculated one from the Materials Project"}, "ground_state": {"method": "r²SCAN+rVV10", "program": "dft", "energy_above_hull_meV_per_atom": 0, "magnetic_order": "none"}, "notes_on_the_results": {"notes": ["No value is given. PBEsol relaxes it to a rather different crystal.", "The run's numbers follow all the same. They may be far off.", "The DFT code relaxed the crystal again in PBEsol, where its volume is 9.4% smaller, its cell's proportions change by 22% and its atoms move by up to 0.33 Å. Linear response gave its harmonic phonons and their coupling to the electrons, with spin–orbit coupling, on a mesh that stands for a supercell 12 Å wide. The electrons' smearing of 0.4 eV, with which the phonons were calculated, can hide a weak charge-density wave. For the sums over the Fermi surface, the phonons and their coupling were interpolated onto a much denser mesh.", "Coupling: λ = 0.17, with 0.15 states per eV per atom at PBEsol's Fermi level. The density of states is averaged over much less than 0.1 eV, and a mean over that range differs from it. The phonons that couple have a logarithmic mean of 15.6 meV and a root mean square of 17.9 meV, so λ⟨ω²⟩ = 55 meV². That product goes inversely as the mass of the atoms that move, so it weighs light atoms most, and compares the strength of scattering only between crystals of like masses. The highest phonon is 26.7 meV.", "Phonons under 17.1 meV give half of λ. By wavevector, the 28% of the zone that couples most strongly gives half. The three lowest of the 18 branches give 18%. By the atoms that move, Hf gives 0.06, Ge gives 0.06 and Te gives 0.05.", "Transition: the isotropic Eliashberg equations give none down to 0.1 K with an assumed repulsion of μ* = 0.13, or even 0.10.", "The coupling makes the electrons 1 + λ = 1.17 times as heavy, and with that their heat capacity over the temperature is γ = 1.26 mJ/(mol K²) per formula unit. The bands alone give a plasma energy of E = 2.3 eV and a Fermi speed of v = 0.53 × 10⁶ m/s, in the mean over directions. With no isotropic transition, no gap, penetration depth or coherence length is given.", "With an eighth of the points on the mesh for the Fermi surface, λ comes out 1% higher. The full mesh's density of states is within 3% of the converged one. The phonons' own mesh wasn't refined. At q = (0.5, 0, 0), q = (0.5, 0, 0.5), q = (0.5, 0.5, 0) and q = (0.5, 0.5, 0.5) in the reciprocal axes of the cell that is given, where a distortion would double the primitive cell, the phonons are merely interpolated, so an instability there could be missed."], "on_the_method": {"known_error": "In our tests on 11 heavy superconductors it gave 0.4 to 3.4 times the measured transition temperatures, and typically 0.8 times. Those runs had passed the checks that this one failed."}}, "run_times": {"this_property": ["PBEsol single point, 2 runs (6 atoms): 6 s (72 k-points) and 8 s (288 k-points) on 4 vCPUs (Intel Xeon).", "PBEsol relaxation, 3 runs (6 atoms): from 15 s (128 k-points, 8 steps) to 45 s (726 k-points, 11 steps) on 4 vCPUs (Intel Xeon), summing to 82 s.", "PBEsol+SOC DFPT electron–phonon coupling with its ground state, Boltzmann resistivity and Eliashberg equations (6 atoms, 486 k-points, 18-point q-mesh, 9,216-point fine k- and q-mesh): 50 min on 60 vCPUs (Intel Xeon).", "Together these used 50 vCPU-hours."]}}